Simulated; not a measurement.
{"formula": "RbCa2NpBr8", "space_group": "P2/m", "property": "band gap", "method": {"name": "HSE06, without phonons or spin–orbit coupling", "program": "dft", "known_error": "We have no test on such magnets, and in our tests on four magnetic dioxides of actinides HSE06 missed the measured gap by 0.3 eV on average."}, "notes": ["Whether the gap is direct is judged in the zone of the magnetic cell, which is twice as large as the crystal's primitive cell and folds its bands.", "Spin–orbit coupling, which is left out, splits a partly filled f shell, and may change this gap markedly.", "The remaining notes are on the crystal's structure and ground state.", "A partly filled 5f shell has several states in r²SCAN, and a calculation can end in one that is up to 0.1 eV per atom above the lowest, with another gap and another ranking of the magnetic orders.", "The ground state's moments on neptunium are the spins alone, without the orbital moments that spin–orbit coupling brings. The real moments on neptunium, and their order, may be quite different, or they may vanish.", "r²SCAN puts the filled 5f levels of neptunium too high and the empty ones too low, so the real gap may be much wider than r²SCAN's, as it was by 1.5 to 2 eV in our tests of three dioxides.", "r²SCAN+rVV10 can choose the wrong magnetic order, or give one to a crystal that really has none."], "caution": "The crystal's structure or ground state is in some doubt; see the notes after the results.", "structure": {"cell": {"a": 6.785, "b": 8.997, "c": 6.966, "beta": 90.51}, "sites": [["Rb", "1a", 0, 0, 0], ["Ca", "2l", 0.5, 0.2455, 0.5], ["Np", "1b", 0, 0.5, 0], ["Br", "2m", 0.2629, 0, 0.6156], ["Br", "2n", 0.2567, 0.5, 0.6567], ["Br", "4o", 0.265, 0.2815, 0.156]], "relaxed_in": "r²SCAN+rVV10", "starting_structure": "a calculated one from the Alexandria database"}, "values": {"band_gap_eV": 3.76, "gap_type": "indirect, but nearly direct", "least_direct_gap_eV": 3.78, "band_gap_with_spin_orbit_eV": null}, "ground_state": {"method": "r²SCAN+rVV10", "program": "dft", "energy_above_hull_meV_per_atom": 81, "band_gap_eV": 1.88, "band_gap_with_spin_orbit_eV": 1.74, "magnetic_order": "antiferromagnetic", "kind_of_order_is_decided_in_this_method": false}, "notes_on_the_results": {"notes": ["HSE06 with spin–orbit coupling isn't set up here for magnets. The change that the coupling makes in r²SCAN+rVV10 would leave a gap of 3.62 eV, but what it does to this partly filled shell there needn't hold in HSE06.", "The remaining notes are on the crystal's structure and ground state.", "The magnetic order is undecided, since the states that were compared may fill their orbitals differently."]}, "run_times": {"this_property": ["HSE06 single point with band energies, 2 runs (24 atoms, 8 k-points, bands at 4 k-points, spin-polarised): 6.5 to 19 min each on 32 vCPUs.", "PBEsol+U single point, 2 runs (24 atoms, 6 k-points, spin-polarised): 18 s to 3.5 min each on 4 vCPUs (AMD EPYC).", "PBEsol+U search for the lowest filling of the orbitals (24 atoms, 6 k-points, spin-polarised, light settings): 3.7 min on 4 vCPUs (AMD EPYC).", "Together these used 14 vCPU-hours."]}}